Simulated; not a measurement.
{"formula": "K2Hg3Sn2S8", "space_group": "Aea2", "property": "relaxed structure and ground state", "method": {"name": "PBE", "program": "VASP 6.6.1", "in_general": "The crystal is relaxed with density functional theory in VASP, a plane-wave PAW code, using PBE, a GGA functional, with spin. DFT starts from a learned potential's guess (PET-MAD or PET-OMat) where that lies near the starting structure, and from the starting structure too where the guess goes far. A few collinear magnetic orders are tried wherever a moment survives, and the relaxation keeps the starting symmetry unless such an order lowers it. All this is at 0 K, for perfectly ordered crystals, without zero-point energy, spin–orbit coupling, a Hubbard U or long-range dispersion forces. VASP gives the energies, forces and stresses, and our own optimiser moves the atoms and the cell, with the stress corrected for the finite cutoff."}, "values": {"volume_Å3_per_atom": 29.97, "density_g_per_cm3": 4.34, "formation_energy_eV_per_atom": -0.538, "band_gap_eV": 1.44, "least_direct_gap_eV": 1.83, "magnetic_order": "none"}, "structure": {"cell": {"a": 20.033, "b": 10.072, "c": 8.913}, "sites": [["K", "8b", 0.1188, 0.205, 0], ["Hg", "4a", 0, 0, 0.3633], ["Hg", "8b", 0.2472, 0.4594, 0.1934], ["Sn", "8b", 0.1364, 0.212, 0.5071], ["S", "8b", 0.0324, 0.2256, 0.3595], ["S", "8b", 0.129, 0.0115, 0.6602], ["S", "8b", 0.1335, 0.4125, 0.6616], ["S", "8b", 0.2323, 0.2112, 0.351]], "relaxed_in": "PBE", "starting_structure": "a measured one from the Crystallography Open Database", "before_relaxation": {"space_group": "Aea2", "cell": {"a": 19.563, "b": 9.853, "c": 8.467}, "sites": [["K", "8b", 0.1163, 0.2066, 0], ["Hg", "4a", 0, 0, 0.3543], ["Hg", "8b", 0.2452, 0.4607, 0.1953], ["Sn", "8b", 0.1332, 0.215, 0.5071], ["S", "8b", 0.0308, 0.2302, 0.3483], ["S", "8b", 0.125, 0.0108, 0.6609], ["S", "8b", 0.1328, 0.4167, 0.665], ["S", "8b", 0.233, 0.2126, 0.3537]]}}, "measured": ["Measured at an unlisted temperature: a = 19.563 Å, b = 9.853 Å and c = 8.467 Å (Liao et al., Journal of the American Chemical Society, 2003; COD 4114010). The relaxed volume is 10.2% larger. In the measured cell, the relaxed fractional coordinates put every atom within 0.11 Å of its measured place."], "notes_on_the_results": {"notes": ["Relaxed K₂Hg₃Sn₂S₈: space group Aea2, 30 atoms in the primitive cell, 29.97 Å³ per atom, 4.34 g/cm³", "Neighbours: K has 8 S at 3.27 to 3.87 Å. Hg1 has 2 S at 2.36 Å (178° apart) [2 more S at 3.34 Å]. Hg2 has 4 S (2 at 2.44 to 2.45 and 2 at 2.88 to 2.93 Å, the nearest two 166° apart) [HgS₄, with angles of 89 to 166°]. Sn has 4 S at 2.37 to 2.47 Å [SnS₄ tetrahedron, angles 104 to 112°]. S1, S2 and S3 have 1 Hg at 2.36 to 2.45 Å, 1 Sn at 2.44 to 2.47 Å (Hg–S–Sn 100 to 102°) and 2 K at 3.29 to 3.68 Å. S4 has 1 Sn at 2.37 Å, 2 Hg at 2.88 and 2.93 Å and 2 K at 3.27 and 3.87 Å. The shortest Hg–Sn distance is 3.70 Å and K–Hg 4.00 Å.", "Formation energy: −0.538 eV per atom, from bcc K (space group Im-3m), simple cubic Hg (space group Pm-3m, not its usual form), grey Sn (space group Fd-3m) and orthorhombic S₈ (space group Fddd).", "Magnetism: no moments survive from a start with parallel spins.", "Band gap (PBE): 1.44 eV, indirect, from the zone-boundary point k = (0, 1, 0) to Γ. The least direct gap is 1.83 eV, at Γ. Here k is in the reciprocal axes of the conventional cell."]}, "run_times": {"this_calculation": ["VASP, PBE single point (30 atoms, 9 k-points, spin-polarised, light settings): 3.5 min on 32 vCPUs (AMD EPYC).", "The learned potential PET-OMat, finite-difference Hessian to precondition DFT's relaxation, 3 runs (30 atoms): 11 to 15 s each on 4 vCPUs (AMD EPYC), summing to 39 s.", "VASP, PBE relaxation, 3 runs (30 atoms): from 8.6 min (9 k-points, 3 steps) to 21 min (30 k-points, 3 steps) on 32 vCPUs, summing to 38 min.", "VASP, PBE single point with band energies (30 atoms, 16 k-points, bands at 29 k-points): 14 min on 32 vCPUs (AMD EPYC).", "Together these used 30 vCPU-hours."]}}